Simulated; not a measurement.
{"formula": "Ba3Au4Sb4", "space_group": "C2/m", "property": "orbital make-up of the electronic states", "method": {"name": "r²SCAN+rVV10, with Löwdin's projections of the states", "program": "our DFT code", "known_error": "In our tests on 61 crystals, our DFT code and VASP agreed within 0.05 eV on a centre and 1 point on a share nine times in ten, but another choice of orbitals often changes a share by 10 to 60% of itself, and typically moves a centre by 0.1 eV, or by 0.3 for an early metal's d and 0.7 for a metal's p."}, "notes": ["Our DFT code projects the states on free atoms' orbitals, made orthogonal by Löwdin's method, and our own script averages over energy, so counts and shares are approximate.", "A shell's centre is the mean energy of the middle 80% of its filled states, over all its element's atoms, and its marks are the means around their 10% and 90% points. Its count includes its share of the bonds, so a formally empty shell has one too.", "Energies are from the Fermi level, and states are counted down to −12 eV, or −17 for Ba 5p, Sb 5s and Sb 5p. A shell may have gaps between its marks, so its centre is a mean and needn't be a level. Weight in a distant band can pull a mark far out, and the centre too.", "Densities of states are of both spins, and are converged to about 5%, except beside narrow peaks and in dips. Those at the Fermi level are averaged over about 0.1 eV, so beside a steep edge they take in its tail.", "The rest of the states lies in shells that aren't named, such as most elements' outer s, or in no orbital, as between the atoms. Most metals' empty p shells aren't projected on, so their neighbours' counts and shares take in part of that weight.", "The empty d shell of Ba is projected on for the shares, and not for the counts.", "The d shell of Ba is wide enough to take in part of the neighbours' states, so its weight at the Fermi level can be too high.", "These states are calculated without spin–orbit coupling, which would split Au 5d, Ba 5p and Sb 5p."], "structure": {"cell": {"a": 27.88, "b": 4.76, "c": 4.861, "beta": 99.57}, "sites": [["Ba", "2a", 0, 0, 0], ["Ba", "4i", 0.3483, 0, 0.8643], ["Au", "4i", 0.0995, 0, 0.606], ["Au", "4i", 0.2525, 0, 0.194], ["Sb", "4i", 0.1977, 0, 0.6431], ["Sb", "4i", 0.4469, 0, 0.4626]], "relaxed_in": "r²SCAN+rVV10", "starting_structure": "a calculated one from the Alexandria database"}, "values": {"filled_shells": {"Ba 5p": {"electrons_per_atom": 6.0, "centre_eV": -14.11, "lower_mark_eV": -14.3, "upper_mark_eV": -13.6}, "Au 5d": {"electrons_per_atom": 9.7, "centre_eV": -5.02, "lower_mark_eV": -6.0, "upper_mark_eV": -3.6}, "Sb 5s": {"electrons_per_atom": 1.8, "centre_eV": -9.82, "lower_mark_eV": -11.1, "upper_mark_eV": -4.1}, "Sb 5p": {"electrons_per_atom": 4.1, "centre_eV": -3.2, "lower_mark_eV": -6.4, "upper_mark_eV": -1.0}}, "states_at_the_fermi_level_per_eV_per_atom": 0.18, "mean_states_per_eV_per_atom_in_ranges_from_the_fermi_level": {"−1.5 to 0 eV": 0.36, "−0.3 to 0 eV": 0.17, "0 to 0.3 eV": 0.24, "0 to 1.5 eV": 0.41}, "shares_at_the_fermi_level_percent": {"Ba 5d": 45, "Sb 5p": 22, "Au 5d": 7, "Sb 5s": 4, "the rest": 21}, "states_at_the_fermi_level_per_eV_per_atom_of_its_element": {"Ba 5d": 0.3, "Au 5d": 0.035, "Sb 5s": 0.02, "Sb 5p": 0.11}}, "ground_state": {"method": "r²SCAN+rVV10", "program": "our DFT code", "energy_above_hull_meV_per_atom": 43, "magnetic_order": "none"}, "notes_on_the_results": {"notes": ["Within 1.5 eV of the Fermi level the density of states, per eV and atom and averaged over about 0.1 eV, is highest (0.63) at the lower end of that range. Within 1.5 eV of the Fermi level it is lowest (0.17) at −0.10 eV."]}, "run_times": {"this_property": ["Our DFT code, r²SCAN+rVV10 single point with density of states, 2 runs (11 atoms, 8×8×8 k-mesh, 14×14×14 k-mesh for the density of states): 2.5 min each on 16 vCPUs (AMD EPYC).", "Of these, the runs added for the analysis of the shells (methods run: r²SCAN+rVV10) used 41 vCPU-minutes.", "Of these, the runs added for the analysis of the Fermi level (methods run: r²SCAN+rVV10) used 39 vCPU-minutes.", "A calculation may also rest on runs that weren't added for it."]}}